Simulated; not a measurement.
{"property": "migration barrier of a dopant or an impurity", "host": "LaAlO3", "host_structure": "rhombohedral", "guest": "V", "defect": "interstitial V", "charge": 2, "unpaired_electrons": 3, "choice_of_charge": "A rough first look in r²SCAN tried the charges +5, +4, +3 and +2. This one was taken as the lowest of those over part of the gap. It needn't be the stable one at a given Fermi level.", "definition": "The highest point of the lowest path that was found on which the guest can travel without end in at least one direction, counted from the defect's lowest form (a form is a relaxed local minimum), at a fixed charge and spin. As for diffusion in equilibrium, the path needn't pass through that form, though a guest that starts there has to get out of it first. The guest may take a host atom's site while that atom stays beside it (within 3.3 Å for the lowest form, unless the path has a lower one, and about 4.7 Å on the way, or 0.3 Å more in the larger cell). It leaves out the energy to form the defect, and any trapping at others.", "method": "Plane-wave PAW DFT in our DFT code, on the host's r²SCAN lattice, with the supercell fixed and all atoms free. Forms were relaxed from many starts and joined by climbing-image elastic bands, in r²SCAN at 420 eV, in 80 sites with one mean-value k-point. The search then went on from its low forms and hops in 270 sites with the Γ point. In all it took 141 relaxations and 98 bands in r²SCAN. r²SCAN's barrier is from single points on the deciding structures, at 520 eV with one mean-value k-point. HSE06's adds to each of those the change from r²SCAN to HSE06 in the 80-site cell, where both relaxed the forms and the bands. HSE06 had no search of its own. The number of unpaired electrons was held, and a path on which it changes could be lower. A charged cell has a uniform background, and no correction, which would nearly cancel in a barrier. There is no zero-point, thermal, spin–orbit or added dispersion term.", "known_errors": "Against measured barriers of interstitials, r²SCAN missed 13 in covalent semiconductors, mostly silicon, by 0.11 eV on average (at worst 0.75 too low); 5 of H, Li and He in TiO₂, SnO₂ and In₂O₃ by 0.42 eV on average (at worst 1.15 too low); and 10 loosely measured ones, most in nitrides, by 0.43 eV on average (at worst 1.15 too low). HSE06 did about as well. None was of a halogen or in HfO₂, ZrO₂ or Al₂O₃, and a measured barrier can include trapping or be along a harder direction. The search can miss a lower form or path. A second one, with other random starts and twice the effort, moved 3 of 97 barriers by over 0.1 eV. VASP, on the same structures, came within 0.02 eV of 18 r²SCAN barriers of closed-shell defects in hosts with a gap, on average, and 0.11 at worst.", "migration_barrier_eV": {"r2SCAN": 0.85, "HSE06": 0.86}, "r2SCAN_barrier_is_for_travel": "along [1 2 -1]", "directions": {"about": "These are r²SCAN's as relaxed, and those by extent count from form A. Directions and planes are in the conventional cell, and stand for their equivalents, which together may span more dimensions than one path does. All but the lowest had a lighter search, and so are upper bounds.", "r2SCAN_barriers_by_extent_of_travel_eV": {"along [1 2 -1]": 0.85, "in all three dimensions": 0.93}}, "path": {"about": "Structures and energies here are r²SCAN's as relaxed, before the final single points, and energies count from form A. A letter stands for all of a form's copies by symmetry, and a hop may be taken either way. Up to five of the lowest forms are listed, with those on the path. Other atoms than those named may lie well off their sites.", "forms": {"A": {"r2SCAN_energy_eV": 0.0, "is": "V between the sites. Nearest to the guest are 4 O at 1.92 to 1.93 Å."}, "B": {"r2SCAN_energy_eV": 0.63, "is": "V between the sites. Nearest to the guest are 1 O at 1.82 Å, 4 O at 2.06 to 2.08 Å and 1 La at 2.25 Å."}, "C": {"r2SCAN_energy_eV": 0.73, "is": "V between the sites. Nearest to the guest are 1 O at 1.82 Å, 4 O at 2.07 to 2.08 Å and 1 La at 2.25 Å."}}, "hops": [{"hop": 1, "between": ["B", "A"], "largest_moves": "V by 1.3 Å", "r2SCAN_energies_along_it_eV": [0.63, 0.85, 0.39, 0.04, 0.0], "is_the_highest": true, "its_moments_or_occupations_change_on_the_way": true}], "a_sequence_of_hops_that_repeats": [1, 1], "at_the_highest_saddle": "Nearest to the guest are 5 O at 1.84 to 2.21 Å and 1 La at 2.29 Å."}, "other_spins_with_energies_over_this_lowest_form": [{"unpaired_electrons": 1, "lowest_form_eV": {"r2SCAN_in_the_smaller_cell": 0.35}, "top_of_its_path_eV": {"r2SCAN_in_the_smaller_cell": 1.41}}], "r2SCAN_as_relaxed_by_sites_in_the_supercell_eV": {"80": 0.92, "270": 0.85, "80, for the larger cell's form and saddle": 0.92}, "structures": {"about": "The cells are the host's r²SCAN ones. The atoms are those within 4.5 Å of the guest, in Å from it, as r²SCAN relaxed them. The saddle needn't lie beside the lowest form.", "space_group": "R-3c (167)", "conventional_cell_ang": [[5.368, 0.0, 0.0], [-2.684, 4.649, 0.0], [0.0, 0.0, 13.11]], "supercell_ang": [[-8.052, -4.649, 13.11], [-8.052, 4.649, -13.11], [0.0, -9.297, -13.11]], "lowest_form": ["V 0.00 0.00 0.00", "O -0.10 -1.50 -1.19", "O 0.10 1.51 1.19", "O -1.46 -0.73 1.03", "O 1.46 0.73 -1.03", "La -1.74 1.03 -1.43", "La 1.75 -1.03 1.42", "Al -1.38 0.80 2.25", "Al 1.38 -0.80 -2.25", "Al -1.38 -2.40 0.00", "Al 1.38 2.40 0.00", "O 0.11 -2.95 1.10", "O -0.11 2.95 -1.11", "O -0.07 -0.17 3.28", "O 0.07 0.17 -3.28", "O -2.60 1.71 1.07", "O 2.60 -1.71 -1.07", "O -2.79 -1.68 -1.10", "O 2.79 1.68 1.10", "O -1.22 2.28 3.34", "O 1.22 -2.28 -3.34", "O -1.24 -3.92 -1.04", "O 1.24 3.92 1.03", "O -2.67 -0.08 -3.30", "O 2.67 0.08 3.30", "O -2.77 0.07 3.21", "O 2.78 -0.07 -3.21", "O -4.04 0.75 -1.06", "O -2.58 -3.17 1.16", "O 4.05 -0.75 1.06", "O 2.59 3.17 -1.16", "La -1.34 -2.34 3.30", "La 1.34 2.34 -3.30", "La -1.35 3.89 1.09", "La 1.35 -3.89 -1.09", "La -1.36 -2.33 -3.31", "La 1.36 2.33 3.31", "La -4.06 -0.77 1.09", "La 4.06 0.77 -1.09", "O 1.50 -2.40 3.38", "O -1.50 2.40 -3.39", "O -2.82 3.19 -1.19", "O 2.83 -3.19 1.19"], "highest_saddle": ["V 0.00 0.00 0.00", "O 0.67 1.67 0.36", "O 1.77 -0.93 0.17", "O -0.64 0.49 -1.84", "O -1.94 0.94 0.35", "O 0.26 -0.30 2.17", "La -1.43 -1.72 0.53", "Al -0.97 2.16 -0.85", "Al 1.95 0.47 1.52", "O 0.26 -2.04 -1.75", "La 1.94 0.45 -2.03", "Al -0.90 -1.15 -2.91", "Al 1.72 -2.66 -0.77", "La -0.91 1.98 2.51", "O -2.40 -1.84 -1.84", "O 3.32 1.16 0.50", "O 0.27 2.97 -1.95", "O 0.44 -3.51 0.45", "O -2.44 -0.61 2.56", "O -1.16 3.59 0.27", "O 1.91 1.87 2.69", "Al -0.96 -1.17 3.61", "Al -3.62 0.37 1.44", "O -0.92 -2.82 2.60", "O -2.43 2.56 -1.84", "O 2.99 -0.58 2.57", "O -3.78 -1.22 0.34", "O 2.98 -1.88 -1.98", "O 0.55 -0.51 -4.00", "La -3.63 0.39 -1.86", "La 1.74 -2.72 2.53", "La 1.86 3.65 0.31", "O -2.38 -3.65 0.33", "O 3.00 2.62 -1.81"]}, "warnings_in_any_run_including_those_set_aside": {"cutoff_below_recommended": "The cutoff of 420 eV is below the recommended 500 eV.", "changed_orbitals": "An atom's p, d or f electrons moved to other orbitals or atoms between two SCF runs.", "changed_spin": "The magnetic moment of an atom or the cell changed by 0.2 Bohr magnetons between two SCF runs.", "neb_electronic_states": "The barrier may be based on energies from two different electronic states.", "neb_end_point": "The last end point is roughly 0.002 eV above its minimum, with a residual force of 0.0631 eV/Å, so the barrier from this end point is underestimated."}, "run_times": ["a first look at one charge, with several r²SCAN relaxations side by side, in our DFT code (81 atoms): 421 s on 16 vCPUs (AMD EPYC).", "a stretch of the search, which is many r²SCAN relaxations and elastic bands, in our DFT code, 6 runs (81 to 271 atoms): 2,440 to 7,222 s each on 16 vCPUs (AMD EPYC).", "r²SCAN single point, in our DFT code, 6 runs (81 atoms): 18 to 29 s each on 16 vCPUs (AMD EPYC).", "r²SCAN single point, at the higher cutoff and on the finer mesh, in our DFT code, 3 runs (271 atoms): 196 to 221 s each on 16 vCPUs (AMD EPYC).", "relaxations in r²SCAN and then in HSE06, in our DFT code (81 atoms): 165 s on 16 vCPUs (AMD EPYC).", "elastic bands in r²SCAN and then in HSE06, with their ends' relaxations, in our DFT code, 2 runs (81 atoms): 1,003 to 1,523 s each on 16 vCPUs (AMD EPYC).", "HSE06 single point, in our DFT code (81 atoms): 93 s on 16 vCPUs (AMD EPYC)."]}